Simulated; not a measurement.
{"formula": "Cd(C2H6OS)2(SCN)2", "space_group": "P-1", "property": "relaxed structure and formation energy", "method": {"name": "r²SCAN+rVV10", "program": "dft", "known_error": "On molecular and organic crystals with hydrogen in our tests, none with a Hubbard U, it put 14 formation energies 0.1 eV per atom below their measured enthalpies, and made volumes 5% too small, on average. Its competing phases and elements may have used one too. Put on one zero, their energies agreed within 0.13 meV per atom in nine of ten, but about one magnetic run in fifty ended in another state."}, "notes": ["The hull is built from a list of measured and predicted phases of these elements, in the same method. Most of those were relaxed by a learned potential and then loosely by DFT, which in a few left the potential's cell as it was.", "The formation energy leaves out zero-point energy, which matters with so much hydrogen.", "An organic compound can lie far above the hull and still keep, since its bonds change only over high barriers.", "A label such as H1 counts that element's sites, in the structure's order.", "The formation energy is relative to N₂ molecules, H₂ molecules, hcp Cd, graphite, O₂ molecules and orthorhombic S₈.", "Our list of phases has no other structure of this formula, so none was compared.", "The gap in r²SCAN+rVV10 is typically 20 to 30% too narrow, by our tests."], "structure": {"cell": {"a": 5.837, "b": 7.786, "c": 8.081, "alpha": 112.37, "beta": 103.79, "gamma": 95.83}, "sites": [["N", "2i", 0.2532, 0.8104, 0.897], ["H", "2i", 0.0358, 0.7978, 0.5293], ["H", "2i", 0.1573, 0.435, 0.5891], ["H", "2i", 0.1198, 0.6043, 0.3608], ["H", "2i", 0.3203, 0.0752, 0.5406], ["H", "2i", 0.5257, 0.3003, 0.6869], ["H", "2i", 0.51, 0.1205, 0.772], ["Cd", "1a", 0, 0, 0], ["C", "2i", 0.0281, 0.332, 0.6006], ["C", "2i", 0.4078, 0.1806, 0.6843], ["C", "2i", 0.4116, 0.7742, 0.8327], ["O", "2i", -0.0069, 0.8984, 0.2345], ["S", "2i", 0.181, 0.2736, 0.7857], ["S", "2i", 0.3739, 0.284, 0.2615]], "relaxed_in": "r²SCAN+rVV10", "before_relaxation": {"source": "a measured one from the Crystallography Open Database", "space_group": "P-1", "cell": {"a": 5.917, "b": 8.081, "c": 8.154, "alpha": 114.53, "beta": 100.91, "gamma": 95.45}, "sites": [["N", "2i", 0.2577, 0.8232, 0.8736], ["H", "2i", 0.0336, 0.785, 0.4978], ["H", "2i", 0.1012, 0.4216, 0.6055], ["H", "2i", 0.143, 0.6317, 0.3626], ["H", "2i", 0.3384, 0.1123, 0.6012], ["H", "2i", 0.4718, 0.3192, 0.7051], ["H", "2i", 0.492, 0.1913, 0.8063], ["Cd", "1a", 0, 0, 0], ["C", "2i", 0.0005, 0.3278, 0.6157], ["C", "2i", 0.3894, 0.2199, 0.7195], ["C", "2i", 0.4207, 0.7838, 0.8209], ["O", "2i", 0.0047, 0.8886, 0.2199], ["S", "2i", 0.143, 0.2878, 0.8044], ["S", "2i", 0.3508, 0.2796, 0.2571]]}}, "values": {"formation_energy_eV_per_atom": -0.218, "energy_above_hull_meV_per_atom": 238, "cohesive_energy_eV_per_atom": 4.04, "band_gap_eV": 4.36, "gap_is_direct": true, "least_direct_gap_eV": 4.36, "density_g_per_cm3": 1.98, "volume_Å3_per_atom": 11.93, "magnetic_order": "none", "dimensions_of_bonding": 1, "is_polar": false, "nearest_neighbours_Å": {"H–C": 1.09, "N–C": 1.17, "O–S": 1.53, "C–S": 1.63, "N–Cd": 2.27}, "neighbours": {"N": "1 C at 1.17 Å and 1 Cd at 2.27 Å (C–N–Cd 153°)", "H1, H2, H3, H4, H5 and H6": "1 C at 1.09 Å", "Cd": "2 N at 2.27 Å, 2 O at 2.32 Å and 2 S at 2.72 Å [CdN₂O₂S₂ octahedron, angles 86 to 94°]", "C1 and C2": "3 H at 1.09 Å and 1 S at 1.79 Å", "C3": "1 N at 1.17 Å and 1 S at 1.63 Å (N–C–S 178°)", "O": "1 S at 1.53 Å and 1 Cd at 2.32 Å (S–O–Cd 126°)", "S1": "1 O at 1.53 Å and 2 C at 1.79 Å", "S2": "1 C at 1.63 Å and 1 Cd at 2.72 Å (C–S–Cd 99°)"}, "lowest_mixture_of_other_formulas": [{"formula": "(NH4)2S5", "space_group": "P2_1/c", "share_of_atoms": 0.278, "formation_energy_eV_per_atom": -0.3, "structure_is_from": "the Materials Project"}, {"formula": "H2O", "space_group": "R-3", "share_of_atoms": 0.222, "formation_energy_eV_per_atom": -1.067, "structure_is_from": "the Materials Project"}, {"formula": "C", "share_of_atoms": 0.222}, {"formula": "(NH4)2S", "space_group": "Fm-3m", "share_of_atoms": 0.204, "formation_energy_eV_per_atom": -0.377, "structure_is_from": "OQMD"}, {"formula": "CdS", "space_group": "P6_3mc", "share_of_atoms": 0.074, "formation_energy_eV_per_atom": -0.786, "structure_is_from": "the Materials Project"}], "energy_above_that_mixture_meV_per_atom": 238}, "measured": ["Measured at an unlisted temperature: a = 5.917 Å, b = 8.081 Å, c = 8.154 Å, α = 114.53°, β = 100.91° and γ = 95.45° (Wang et al., Zeitschrift für Kristallographie - New Crystal Structures 215, 91, 2000; COD 8101167). The relaxed volume is 5.7% smaller. In the measured cell, the relaxed fractional coordinates put the farthest atom 0.55 Å from its measured place. One C atom's nearest N in the measured crystal lies at 1.15 Å, and in the relaxed one those two lie 1.17 Å apart. Either the calculation or the measurement may be at fault, since published coordinates are often much less sure than the cell.", "Measured: volume 12.65 Å³/atom (293 K, diffraction)."], "notes_on_the_results": {"notes": ["DFT reaches this structure both by itself and after a learned potential has taken the relaxation's first steps. No distortion of lower symmetry was looked for, except any that an order of spins or orbitals brings, so the crystal may be unstable against one.", "Its volume ends 6% smaller than in the measured structure from which it began. The calculation leaves out thermal and zero-point expansion.", "The strongest bonds, judged by their lengths, form chains, and the shortest contact between those is H–O at 2.46 Å. Between atoms other than H it is C–C at 3.45 Å.", "No moments survive from a start with parallel spins.", "The band gap is direct, at the zone-boundary point k = (0, 0, 0.5). The conduction bands are as low at a point near k = (0, 0.07, 0.33), to within 0.01 eV. Here k is in the reciprocal axes of the conventional cell."]}, "run_times": {"relaxation_and_ground_state": ["The learned potential PET-MAD, first guess at the structure, which DFT may not use (27 atoms): 17 s on 4 vCPUs (AMD EPYC).", "r²SCAN+rVV10 single point, 2 runs (27 atoms, 36 k-points, spin-polarised): 12 to 13 s each on 16 vCPUs (AMD EPYC).", "r²SCAN+rVV10 relaxation, 4 runs (27 atoms): from 18 s (140 k-points, 2 steps) to 44 s (24 k-points, 15 steps) on 16 vCPUs (AMD EPYC), summing to 2.0 min.", "r²SCAN+rVV10 single point with band energies, 3 runs (27 atoms, 36 k-points): from 8 s (bands at 39 k-points) to 17 s (bands at 144 k-points) on 16 vCPUs (AMD EPYC), summing to 35 s.", "Together these used 50 vCPU-minutes."]}}